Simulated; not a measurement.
{"formula": "TlCd(NO2)3", "space_group": "R3", "property": "lattice thermal conductivity", "of": {"temperature_K": 300}, "method": {"name": "the phonons' Boltzmann equation with three-phonon, four-phonon and isotope scattering, and wave-like tunnelling between branches, on forces from r²SCAN", "program": "The DFT code, phono3py 4.13 and FourPhonon 1.3, with our own scripts for the force constants", "known_error": "In our tests near 300 K, some in PBEsol, crystals that were too anharmonic for this method or had imaginary modes came out at 0.3 to 4 times the measured value."}, "notes": ["The crystal is taken as perfectly ordered, and any mixing of its elements on one kind of site, as in a solid solution, would usually lower the conductivity, and greatly if their masses differ widely.", "Wavevectors q are in the reciprocal axes of the conventional cell.", "The vibrations are calculated without spin–orbit coupling, which can shift them with such heavy atoms.", "The remaining notes are on the crystal's structure and ground state.", "The gap of an oxide of Zn, Cd, In or tetravalent Sn in r²SCAN is often half the real one.", "With spin–orbit coupling a gap in r²SCAN is usually too narrow, so it needn't be nearer the real one than the gap without."], "caution": "Some of these results are doubtful; see the notes after them.", "structure": {"cell": {"a": 7.615, "c": 9.151}, "sites": [["Tl", "3a", 0, 0, 0], ["Cd", "3a", 0, 0, 0.4758], ["N", "9b", 0.1699, 0.7814, 0.32], ["O", "9b", 0.0013, 0.7671, 0.2945], ["O", "9b", 0.1119, 0.3764, 0.4265]], "relaxed_in": "r²SCAN", "starting_structure": "a calculated one from the Materials Project"}, "values": {"conductivity_W_per_m_K": null}, "ground_state": {"method": "r²SCAN", "program": "dft", "energy_above_hull_meV_per_atom": 106, "magnetic_order": "none"}, "notes_on_the_results": {"notes": ["The conductivity isn't settled, since at 300 K the calculated widths of its phonons are on average 52.7% of their frequencies, counting none as over 100%, and we trust this perturbation theory only up to 8%. Without four-phonon scattering, whose calculated rates are unsure once they are so high, the mean width would be 10.5%. The fitted force constants give no imaginary phonon.", "The solution itself came to 0.72 W/(m K), as a mean over directions. That and the figures below may be far off, and count as no values. In our tests, crystals that were too anharmonic mostly came out at 0.4 to 0.9 times their measured conductivities, but CuI at 4 times. The force constants were fitted to the forces in 128 randomly displaced supercells, with Born charges found by perturbation theory with r²SCAN.", "By direction, the solution came to 0.71 W/(m K) in the plane of a and b, and 0.72 along c.", "The heat capacity is 2.14 MJ/(m³ K). In displacements as large as classical thermal motion's, the cubic forces are 15% of the harmonic ones. The strongest bonds set that figure, which says little of a loosely held atom. Over all the modes, most of which carry little heat, the phonons' widths are on average 52.7% of their frequencies, and would be 10.5% without four-phonon scattering. Four-phonon collisions make 53% of the scattering of those that carry the heat.", "Half of the heat is carried by phonons below 52 cm⁻¹, and nine tenths below 193, in a spectrum that reaches 1377 and whose widest gap runs from 405 to 852. Half is carried by free paths of over 0.71 nm, in modes that hold 1.7% of the heat capacity. Half is carried by phonons that are faster than 1.9 km/s, and half by those that live longer than 0.39 ps. These medians follow whichever modes still carry the heat, so more scattering can raise them.", "By frequency, in steps of 25 cm⁻¹ from zero, the shares of the heat are 35, 14, 32, 5, 1, 1, 1, 1, 5 and 4%, with 1% above 250. By branch, counted from the lowest at each wavevector, the first 6 carry 15, 11, 18, 21, 14 and 5%, and the other 27 together 16%.", "These are the 8 modes with the largest shares of the heat on this mesh of 735 wavevectors, each with its number of equivalent wavevectors, its frequency, speed and lifetime, and their joint share: branch 3 at q = (1/7, 0, 0), ×6, 22 cm⁻¹, 2.8 km/s, 2.7 ps, 7.8%; branch 1 at q = (1/7, 0, 0), ×6, 8 cm⁻¹, 2.2 km/s, 2.6 ps, 4.6%; branch 3 at q = (0, 0, 1/5), ×2, 22 cm⁻¹, 2.6 km/s, 3.7 ps, 3.6%; branch 2 at q = (1/7, 0, 0), ×6, 14 cm⁻¹, 1.7 km/s, 3.1 ps, 3.3%; branch 1 at q = (1/7, 0, 1/5), ×6, 8 cm⁻¹, 1.9 km/s, 1.9 ps, 2.3%; branch 3 at q = (1/7, 0, 1/5), ×6, 31 cm⁻¹, 1.9 km/s, 1.6 ps, 2.0%; branch 1 at q = (0, 1/7, 1/5), ×6, 11 cm⁻¹, 1.5 km/s, 2.5 ps, 1.8%; branch 2 at q = (1/7, 0, 1/5), ×6, 15 cm⁻¹, 1.2 km/s, 3.1 ps, 1.6%. The modes nearest Γ also stand for the longer waves that the mesh misses, so their shares, and those of the lowest frequencies, depend on the mesh. The four-phonon rates are sampled at random, so the lifetime and share of a mode that is scattered mostly that way can be far off.", "It would be 25% higher without four-phonon scattering, the same with one isotope of each element, and the same by relaxation times. Tunnelling between modes gives 85% of it, or 0.61 W/(m K), which is left out of the shares of the heat above. In grains of 100 nm, whose walls scatter every phonon, it is 0.71 W/(m K), or 99% as much. That includes 0.61 W/(m K) of tunnelling, which was calculated again with the walls' scattering added to the modes' widths. Of the heat in those grains, tunnelling aside, half is carried below 52 cm⁻¹ and nine tenths below 203, and the lowest three branches carry 43%. Tunnelling isn't calculated again for the mean values without four-phonon scattering and with one isotope of each element, but is held at 0.61 W/(m K).", "By the fitted force constants, the lowest optical mode at Γ is 37 cm⁻¹, moving the atoms mostly along c, with 55% of its kinetic energy on Tl, 21% on Cd and 17% on O; and the lowest mode of the waves that double the cell, at q = (0, 1/2, 1), is 23 cm⁻¹, with 96% of its kinetic energy on Tl. Under 40 cm⁻¹ the fit can be off by tens of cm⁻¹, and can hide a weak instability. A mode can be low because its atoms are heavy, so these shares needn't show which atom is held most loosely.", "At 300 K its phonons are strongly damped. Heat then also shifts their frequencies, which is left out, and can change the value by a third or more. The widths and the four-phonon share may be too high, and the conductivity too low, since the crystal has stiff bonds, with phonons up to 1377 cm⁻¹, and where such bonds swing, as in a molecular ion, this method can overstate four-phonon scattering.", "A separate calculation of its harmonic spectrum, by frozen waves, found no imaginary mode at its own wavevectors.", "The remaining notes are on the crystal's structure and ground state.", "Learned potentials relaxed some other structures of this formula and put them higher, and DFT didn't calculate them, so one may still be lower."]}, "run_times": {"this_property": ["Drawing of randomly displaced supercells: 2 s on 4 vCPUs (AMD EPYC).", "r²SCAN single point, 122 runs: from 7 s (33 atoms, 6 k-points) to 23 s (44 atoms, 2×2×2 k-mesh) on 4 vCPUs (AMD EPYC), summing to 28 min.", "r²SCAN single point, 10 runs: from 7 s (55 atoms, 9 k-points) to 11 s (55 atoms, 12 k-points) on 16 vCPUs (AMD EPYC), summing to 86 s.", "r²SCAN DFPT permittivity and Born charges with their ground state (11 atoms, 108 k-points, further k-points of its own for the field's response): 12 s on 16 vCPUs (AMD EPYC).", "phono3py and FourPhonon, phonon Boltzmann transport with three-phonon scattering and randomly sampled four-phonon processes, after a fit of force constants to given forces (11 atoms, 735 three-phonon q-points): 3.3 min on 16 vCPUs (AMD EPYC).", "Together these used 3.2 vCPU-hours."]}}